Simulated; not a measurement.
{"title": "On fluorinated α-Al₂O₃(0001), with 15.3 F per nm², one Al atom takes 1 CH₃CN", "sort": "ligand addition", "process": "A model of a step in thermal atomic layer etching. Materials and reagents are varied systematically, so this pair needn't be a known or workable etch.", "surface": "fluorinated α-Al₂O₃(0001), with 15.3 F per nm². The reacting atom is one of the top Al atoms, chosen for its bonds to F. It starts with 3 O and 3 F as neighbours, of which no F is terminal.", "notation": "Each energy is that of its equation's right side less the left, so it's negative where energy is released. What isn't in square brackets is a gas.", "series": [{"series": "On fluorides and fluorinated surfaces, a metal atom takes 1 CH₃CN", "what_changes": "the surface", "here": "fluorinated α-Al₂O₃(0001), with 15.3 F per nm²"}, {"series": "On fluorinated α-Al₂O₃(0001), with 15.3 F per nm², one Al atom takes 1 of a neutral base", "what_changes": "the ligand", "here": "CH₃CN"}, {"series": "On fluorinated α-Al₂O₃(0001), with 15.3 F per nm², one Al atom takes one CH₃CN after another", "what_changes": "their number", "here": 1}], "method": {"slab": "The slab was cut from the bulk crystal, with 4 Al–O₃–Al layers, of which the lowest is held. Each outer Al and its three O were replaced by three F. Its back has the same ending, which is held too. For this record DFT relaxed all but the 28 held atoms of the slab's 126 (Al₄₂O₄₂F₄₂), in a periodic cell of 12.58 by 12.58 Å at 120° (1.37 nm²) that is 25 Å high.", "dft": "Plane-wave PAW DFT in our DFT code, with a cutoff of 570 eV (around which the plane waves fade out), the Γ point alone, Gaussian smearing of 0.02 eV and a dipole correction. Each gas is one molecule in a box, at the same cutoff. Structures were converged on r²SCAN+rVV10's own forces, to 0.03 eV/Å unless a doubt says otherwise, by our optimiser, in which a learned potential only chooses the next point. Each energy is then a single point with a search for lower electronic states, magnetic ones included. The values in HSE06-D3(BJ), rev-vdW-DF2, RPBE and ωB97M-V are such single points on r²SCAN+rVV10's structures, and not those methods' own minima or saddles. RPBE has no dispersion term, so can put a state that dispersion binds, as it does a large adsorbed molecule, far too high.", "search": "Each changed surface was searched with the potential PET-MAD-S 1.6, learned from r²SCAN without spin, with D3(BJ) added, in 240 to 480 relaxations from random starts, short hot dynamics, ligands placed anew and hops of anions. Only forms in which every ligand is whole and bonded to the reacting atom, and no other metal atom has moved by over 1.6 Å, were counted. Those counts include a deeper search, from new starts and with more moves of anions, for the surface without its Al atom and 3 F. The vacancy was also searched without the limit on moves, which gained 0.1 eV at most. Molecules' shapes and spins were searched with the learned potential OrbMol-v2. DFT relaxed the lowest one or few of each, and its own lowest is given. A lower form may exist."}, "known_errors": ["This sort of step hasn't been checked against measurements on surfaces.", "A search with twice the effort and another seed led DFT to a form of one of the changed surfaces over 0.1 eV lower in 11 of 46 repeated cases (by up to 1.33 eV). Those repeats were made without any deeper search. On halides, slabs with 1.5 to 2.1 times the atoms changed 12 cases' energies by 0.076 eV on average (2.1% of their mean size), and by at most 0.22. VASP, on the same structures and where it found the same total moments, changed 26 cases' energies by 0.035 eV on average (1.3% of their mean size), and by at most 0.18. A finer k-mesh changed 24 cases' energies by 0.007 eV on average (0.2% of their mean size), and by at most 0.08.", "With two or more ligands on the atom, one search alone can miss a far lower form. ", "Molecules and crystals passed our check of the changes between like cases, against measured or tabulated enthalpies, which include the vibrations that these energies lack. r²SCAN+rVV10's mean errors, with their shares of the enthalpies' mean size, were 0.17 eV (5%) for 19 sublimations of halides, 0.10 eV (9%) for 13 gaseous dimers and adducts, 0.31 eV (33%) for 9 gas reactions that each exchange two to four F for Cl (half of it from InF₃ alone) and 0.33 eV (35%) for 4 reactions that form gaseous acetylacetonates. In the first two groups its values mostly lie above the enthalpies. On r²SCAN+rVV10's structures the four shares were 4, 8, 50 and 52% in HSE06-D3(BJ); 11, 10, 39 and 46% in rev-vdW-DF2; 43, 42, 41 and 53% in RPBE; 4, 5, 35 and 24% in ωB97M-V.", "Energies are electronic ones, extrapolated to no smearing, with no zero-point, thermal or entropy terms and no spin–orbit coupling. They hold for this slab and coverage, and the slab's size wasn't varied for this case.", "These are differences between minima. No barrier was calculated, nor any decomposition of the ligands, and each gas is the one written molecule, though some would condense or form larger ones."], "doubts": ["Its metal atoms are sixfold, under a closed layer of bridging F, so it's probably far less reactive than a rough fluorinated surface."], "values": [{"quantity": "energy to take up the last ligand", "definition": "[the starting surface] + CH₃CN → [the surface with 1 CH₃CN on its Al atom]", "eV": {"r²SCAN+rVV10": 1.13, "HSE06-D3(BJ)": 1.1, "rev-vdW-DF2": 0.87, "RPBE": 0.88, "ωB97M-V": 1.08}, "agreement": "The 4 methods with dispersion agree on the sign, and span 0.26 eV, or 23% of r²SCAN+rVV10's value. RPBE, without dispersion, has the same sign as r²SCAN+rVV10."}, {"quantity": "energy for the atom to leave with its ligands", "definition": "[the surface with 1 CH₃CN on its Al atom] → [the surface without its Al atom and 3 F] + AlF₃(CH₃CN)", "eV": {"r²SCAN+rVV10": 2.23, "HSE06-D3(BJ)": 2.07, "rev-vdW-DF2": 1.79, "RPBE": 0.42, "ωB97M-V": 2.19}, "agreement": "The 4 methods with dispersion agree on the sign, and span 0.44 eV, or 20% of r²SCAN+rVV10's value. RPBE, without dispersion, has the same sign as r²SCAN+rVV10."}, {"quantity": "energy for the atom to leave as its plain halide", "definition": "[the starting surface] → [the surface without its Al atom and 3 F] + AlF₃", "eV": {"r²SCAN+rVV10": 4.86, "HSE06-D3(BJ)": 4.6, "rev-vdW-DF2": 4.01, "RPBE": 2.45, "ωB97M-V": 4.67}, "agreement": "The 4 methods with dispersion agree on the sign, and span 0.85 eV, or 17% of r²SCAN+rVV10's value. RPBE, without dispersion, has the same sign as r²SCAN+rVV10."}, {"quantity": "energy of the whole removal from this site", "definition": "[the starting surface] + CH₃CN → [the surface without its Al atom and 3 F] + AlF₃(CH₃CN)", "eV": {"r²SCAN+rVV10": 3.36, "HSE06-D3(BJ)": 3.17, "rev-vdW-DF2": 2.66, "RPBE": 1.31, "ωB97M-V": 3.27}, "agreement": "The 4 methods with dispersion agree on the sign, and span 0.70 eV, or 21% of r²SCAN+rVV10's value. RPBE, without dispersion, has the same sign as r²SCAN+rVV10."}], "notes": ["In the search for the surface with 1 CH₃CN on its Al atom, the learned potential met a form 1.27 eV below its own lowest, in which a ligand was no longer bonded to the reacting atom, and which DFT didn't calculate. That form was passed over, so the state may be metastable.", "With 1 CH₃CN, the Al atom has moved 2.1 Å from its site, and is already partly removed.", "In r²SCAN+rVV10 the last CH₃CN's uptake costs energy. Only forms that hold it on this Al atom were counted, so that state may be a forced one, whose energy includes the cost of opening the site, or a lower form was missed. The bonds that tie the atom to the surface fall from 6 to 2."], "states": {"about": "All of these are r²SCAN+rVV10's, unless a key names another method. An atom's number is its place in the cell, and a bonded neighbour is any atom within about 1.3 times the sum of the covalent radii. A slab's gap and edges are those of the whole thin slab at its k-points, surface states and underside included, so they aren't the material's own. Where a molecule has no bound empty level, its LUMO is a state of its box. The dipole is the whole cell's, and is positive where its positive end is on top. Numbers differ from state to state. Positions are those of the reacting atom, its ligands and their bonded neighbours, or of the atoms around a vacancy, with the vacuum along +z.", "each": [{"state": "the starting surface", "formula": "Al₄₂O₄₂F₄₂", "bonded_neighbours_Å": {"Al104": "F113 1.76, F116 1.76, F120 1.76, O79 1.92, O74 1.92, O73 1.92"}, "bonds_that_tie_it_to_the_surface_Å": {"Al104": [1.76, 1.76, 1.76, 1.92, 1.92, 1.92]}, "bader_charges_e": {"Al104": 2.62}, "gap_eV": {"r²SCAN+rVV10": 7.71, "HSE06-D3(BJ)": 8.7}, "band_edges_from_the_vacuum_eV": {"r²SCAN+rVV10": {"highest_filled": -9.32, "lowest_empty": -1.61}, "HSE06-D3(BJ)": {"highest_filled": -10.19, "lowest_empty": -1.5}}, "dipole_e_Å": -0.04, "positions_Å": "O73 1.11 0.96 10.24; O74 0.28 -1.44 10.24; O79 -1.39 0.48 10.24; Al104 0.00 0.00 11.48; F113 1.52 -0.31 12.31; F116 -1.03 -1.15 12.31; F120 -0.49 1.47 12.31"}, {"state": "the surface with 1 CH₃CN on its Al atom", "formula": "Al₄₂C₂H₃NO₄₂F₄₂", "other_starts_relaxed_by_dft_lie_higher_by_eV": [0.0], "bonded_neighbours_Å": {"Al104": "F120 1.63, F113 1.69, F116 1.69, N127 1.91"}, "bonds_that_tie_it_to_the_surface_Å": {"Al104": [1.69, 1.69]}, "ligands'_bonds_to_metal_atoms_Å": ["CH₃CN: N127–Al104 1.91"], "rise_from_its_starting_place_Å": 1.93, "bader_charges_e": {"Al104": 2.62, "N127": -1.53, "sum over the ligands": 0.06}, "gap_eV": {"r²SCAN+rVV10": 4.67, "HSE06-D3(BJ)": 6.06}, "band_edges_from_the_vacuum_eV": {"r²SCAN+rVV10": {"highest_filled": -7.04, "lowest_empty": -2.36}, "HSE06-D3(BJ)": {"highest_filled": -7.96, "lowest_empty": -1.9}}, "dipole_e_Å": 1.24, "positions_Å": "Al104 0.27 -0.78 13.40; F113 1.61 -0.46 12.43; F116 -1.06 -1.15 12.43; F120 0.51 -1.57 14.81; N127 -0.14 1.00 13.97; C128 -0.26 2.05 14.42; C129 -0.41 3.34 15.02; H130 -0.29 3.25 16.10; H131 0.35 4.01 14.60; H132 -1.40 3.73 14.77"}, {"state": "CH₃CN", "formula": "C₂H₃N", "bader_charges_e": {"N1": -1.26}}, {"state": "the surface without its Al atom and 3 F", "formula": "Al₄₁O₄₂F₃₉", "bonded_neighbours_Å": {"O74": "Al96 1.75, Al70 1.79, Al62 1.88", "O79": "Al92 1.75, Al69 1.79, Al62 1.88", "O73": "Al95 1.75, Al67 1.79, Al62 1.88", "Al96": "O74 1.75, O78 1.82, O83 1.86, F112 1.85, F118 1.86", "Al92": "O79 1.75, O76 1.82, O82 1.86, F106 1.85, F116 1.86", "Al95": "O73 1.75, O81 1.82, O88 1.86, F115 1.85, F111 1.86", "F116": "Al103 1.78, Al92 1.86", "F111": "Al99 1.78, Al95 1.86"}, "gap_eV": {"r²SCAN+rVV10": 6.72, "HSE06-D3(BJ)": 7.78}, "dipole_e_Å": 0.28, "positions_Å": "O73 7.45 11.89 10.23; O74 6.58 9.39 10.23; O79 4.84 11.39 10.23; Al92 4.46 12.93 10.98; Al95 8.96 11.46 10.98; Al96 5.44 8.29 10.98; F111 8.82 12.80 12.26; F116 3.37 12.13 12.26"}, {"state": "AlF₃(CH₃CN)", "formula": "AlC₂H₃NF₃", "bonded_neighbours_Å": {"Al1": "F2 1.65, F3 1.65, F4 1.65, N5 1.97"}, "bader_charges_e": {"Al1": 2.61, "F2": -0.88, "F3": -0.88, "F4": -0.88, "N5": -1.45}, "homo_lumo_gap_eV": {"r²SCAN+rVV10": 6.28, "HSE06-D3(BJ)": 7.89}, "positions_Å": "Al1 7.12 10.04 7.43; F2 8.38 10.77 6.65; F3 6.09 9.16 6.49; F4 6.43 10.90 8.66; N5 8.05 8.62 8.42; C6 8.59 7.80 9.00; C7 9.28 6.76 9.72; H8 8.55 6.09 10.17; H9 9.89 7.21 10.50; H10 9.91 6.20 9.04"}, {"state": "AlF₃", "formula": "AlF₃", "bonded_neighbours_Å": {"Al1": "F4 1.63, F3 1.63, F2 1.63"}, "bader_charges_e": {"Al1": 2.6, "F4": -0.87}}]}, "run_times": ["r²SCAN+rVV10 relaxation in our DFT code, with the learned potential PET-MAD choosing the steps, 5 runs (122 to 132 atoms): 31 to 97 s each on 16 vCPUs (AMD EPYC).", "r²SCAN+rVV10 single point in our DFT code, with a search for lower electronic states, 5 runs (122 to 132 atoms): 44 to 151 s each on 16 vCPUs (AMD EPYC, Intel Xeon).", "search for low forms with the learned potential PET-MAD and D3(BJ), 5 runs (122 to 132 atoms): 1,726 to 4,270 s each on 16 vCPUs (AMD EPYC, Intel Xeon).", "search for low forms with the learned potential PET-MAD and D3(BJ) (126 atoms): 1,660 s on 32 vCPUs (Intel Xeon).", "rev-vdW-DF2 single point in our DFT code, with a search for lower electronic states, 4 runs (122 to 132 atoms): 33 to 85 s each on 16 vCPUs (AMD EPYC, Intel Xeon).", "RPBE single point in our DFT code, with a search for lower electronic states, 4 runs (122 to 132 atoms): 23 to 36 s each on 16 vCPUs (AMD EPYC).", "HSE06-D3(BJ) single point in our DFT code, with a search for lower electronic states, 3 runs (122 to 126 atoms): 11 to 13 s each on one H200.", "ωB97M-V single point in our DFT code, with a search for lower electronic states, 3 runs (122 to 126 atoms): 25 to 26 s each on one H200.", "HSE06-D3(BJ) single point in our DFT code, with a search for lower electronic states (132 atoms): 18 s on one H100.", "ωB97M-V single point in our DFT code, with a search for lower electronic states (132 atoms): 35 s on one H100.", "search for a molecule's low forms with the learned potential OrbMol-v2, 3 runs (4 to 10 atoms): 13 to 21 s each on 8 vCPUs (AMD EPYC).", "r²SCAN+rVV10 relaxation of a molecule in our DFT code, with the learned potential OrbMol-v2 choosing the steps, 3 runs (4 to 10 atoms): 13 to 27 s each on 16 vCPUs (AMD EPYC).", "r²SCAN+rVV10 single point of a molecule in our DFT code, with a search for lower electronic states, 3 runs (4 to 10 atoms): 29 to 68 s each on 8 vCPUs (AMD EPYC, Intel Xeon).", "rev-vdW-DF2 single point of a molecule in our DFT code, with a search for lower electronic states, 3 runs (4 to 10 atoms): 18 to 59 s each on 8 vCPUs (AMD EPYC).", "RPBE single point of a molecule in our DFT code, with a search for lower electronic states, 3 runs (4 to 10 atoms): 10 to 82 s each on 8 vCPUs (AMD EPYC, Intel Xeon).", "HSE06-D3(BJ) single point of a molecule in our DFT code, with a search for lower electronic states, 2 runs (4 to 6 atoms): 20 to 26 s each on 8 vCPUs (AMD EPYC).", "a run of our DFT code that needed more memory (6 atoms): 226 s on 8 vCPUs (Intel Xeon).", "ωB97M-V single point of a molecule in our DFT code, with a search for lower electronic states, 2 runs (6 to 10 atoms): 77 to 88 s each on 16 vCPUs (AMD EPYC).", "HSE06-D3(BJ) single point of a molecule in our DFT code, with a search for lower electronic states (10 atoms): 43 s on 16 vCPUs (AMD EPYC).", "ωB97M-V single point of a molecule in our DFT code, with a search for lower electronic states (4 atoms): 63 s on 8 vCPUs (AMD EPYC)."]}